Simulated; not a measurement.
{"what": "the Si 2p, Al 2p, C 1s and O 1s XPS lines at a defect", "defect": "Si in place of Ti", "place": "in the electrode's outer plane at interface 1", "stack": "monoclinic HfO₂(001) between Ti₃AlC(001) electrodes", "series": ["XPS lines: The electrode's outermost Ti site at interface 1, in a stack of monoclinic HfO₂(001) between Ti₃AlC(001) electrodes, by what takes it"], "model": "The clean cell has 276 atoms and an area of 132 Å², with sides of 11.5 and 11.6 Å. It repeats the electrode and the oxide with no vacuum, so it's a shorted capacitor with two interfaces, whose outer planes of metal are 18.8 Å apart. The electrode is 5 atomic planes of cubic antiperovskite Ti₃AlC(001), ending in its planes of Ti and Al, as a stand-in for TiAlC. It's strained by −1.7% and −3.0% in the plane, to fit the oxide, which has r²SCAN's lattice. The oxide has its exact formula, with no further oxygen for the electrode. From interface 1 to 2, its planes of 10 cations have 10, 20, 20, 20, 20, 20 and 10 O atoms before, between and after them. The learned potential PET-MAD annealed its faces from 2200 K, with springs that kept the electrode whole and the layers from mixing. r²SCAN took the lowest of 2 such stacks, tried 14 local disturbances on it (none of the last round lowered it by over 0.06 eV), and relaxed its atoms and period. It is one model, and a real interface has many structures.", "method": "XPS binding energies by ΔSCF in VASP 6.6.1, with plane waves to 420 eV and PAW potentials, in the meta-GGA r²SCAN, the meta-GGA LAK and the GGA PBEsol, each self-consistent. A binding energy is the total energy with one core electron taken from one atom, less the ground state's, with the atoms held. The valence electrons relax about the hole. The hole is spherical and has no spin, and the other core electrons are frozen, so there are no multiplets, spin–orbit splittings, satellites or widths. The structures were relaxed beforehand in our DFT code's r²SCAN. The runs have the one k-point (¼, ¼, 0), 0.2 eV of Gaussian smearing and no spin. The electron goes to the Fermi level, so the cell stays neutral. The hole's periodic images are removed by this study's own model of a Gaussian charge between grounded plates, with the oxide's calculated optical permittivity. The metal's electrons screen the hole, partly on its own atom, whose gain is counted in the bands within about 1 eV of the Fermi level. Holes are made only in the metal and within about 5.5 Å of it, since in so small a cell a further one and its images can pull the oxide's conduction band down to the Fermi level. The defect has the lowest form that a search found near its site, from starts that were built by rule or proposed by learned potentials. It's named as it was built, and its bonds show what it became. Only a few of the added and near atoms have a hole. Most near ones were picked for a bond to an added atom or for the largest change of their potential in our DFT code, so they aren't typical. The Fermi level sets its charge. Its own images are removed by that model too, with the static permittivity and a charge that is fitted to the far atoms' levels. The PAW files are Al_GW, C, Hf_sv_GW, O, Si_GW and Ti_sv. Where mixing didn't settle, a run went on by direct minimisation, and any error from FEXCP is that first try's.", "known_errors": "Against measurements, this study's HSE06 values (r²SCAN's at metals) were off on average by 0.32 eV (28.4%) in 55 shifts of atoms at interfaces or defects (with the right sign in 50 of the 51 of 0.3 eV or more), 0.33 eV (12.1%) in 16 shifts between layers (with the right sign in 16 of the 16 of 0.3 eV or more) and 0.42 eV (42% of a typical shift of 1 eV) in 38 lines counted from another element's or from a metal's Fermi level. Our marks are 25% with nine right signs in ten for each of the first two groups, and 0.5 eV for the third. By those, the first misses. Without GeO₂'s values, whose miss led us to change Ge's PAW file, the first group was 0.29 eV (26.6%) off, and the first misses. 49 more measured values have no calculated one. A measured peak's assignment to a bonding is itself often inferred, and some were measured on another shell, as Ga's and Ge's 3d. Of the shifts in the first two groups, Si's 36 were 0.20 eV (10.8%) off; O's 12 were 0.50 eV (32.1%) off. As a test of the frozen core, HSE06's shifts between gas molecules were set against all-electron ΔSCF in PySCF: Si 2p was, on average over 5 shifts, 0.26 eV (12%) too large; Al 2p was, on average over 2 shifts, 0.15 eV (12%) off; C 1s was, on average over 6 shifts, 0.09 eV (2%) off, mostly too large; O 1s was, on average over 15 shifts, 0.02 eV (1%) off. The oxide's binding energies include this model's interface dipole, and are probably too high: against 18 measurements, such stacks' barriers for electrons in our DFT code's HSE06 were 0.8 eV off on average (25%) with oxidised interfaces and 1.3 eV (42%) with stoichiometric ones, mostly too low. In r²SCAN, in two stacks on Ru, a 4 × 4 mesh of k-points lowered the metal's line by 0.12 to 0.13 eV, which can be most of a metal atom's shift, and six of the oxide's by up to 0.06 eV (6% of a shift of 1 eV). In four stacks, twice the area moved eight of the oxide's lines by −0.07 to +0.12 eV. It raised most those whose hole draws part of an electron into the oxide, as happens where the barrier is low. ", "notes": ["With the defect, O105 lies 2.3 Å from its own site in the clean stack.", "With spin, our DFT code's r²SCAN gives some of the clean stack's atoms moments of up to 0.7 μB, which these runs lack."], "conventions": "A shift is positive where the binding energy is higher, and counts from a layer's mean line in the clean stack: Al 2p and C 1s from that of the electrode and O 1s from that of the monoclinic HfO₂(001). A mean line is that of the layer's regular inner atoms, with their mean initial state and the mean screening of up to three of them. In the oxide they are those 3 to 5.5 Å from the metal, which screens them more than it would a thick film, and so unevenly that this zero is uncertain by a few tenths of an eV. A shift's initial-state part is that of the core's Kohn–Sham level in the ground state, and its final-state part is the rest, which comes from how the hole is screened. Each binding energy is calculated as a difference from the same line in a gas, and put on an absolute scale by the measured Si 2p at 107.3 eV in SiH₄ (as given in Ozaki, arXiv:1607.05544, 2016), Al 2p at 79.33 eV in Al(C₅H₇O₂)₃ (as given in Schaaf, Lawrence Berkeley Laboratory preprint LBL-4176, 1975, on an old scale that is probably about 0.2 eV low), C 1s at 290.91 eV in CH₄ (as given in Huang, J. Chem. Theory Comput., 20, 7990, 2024) and O 1s at 539.9 eV in H₂O (as given in Huang, J. Chem. Theory Comput., 20, 7990, 2024). A shift uses no measured value. Bader charges are our DFT code's, in r²SCAN, without the hole. Atoms keep their numbers in the clean stack. A depth counts from the plane that divides two layers, which an interface's own atoms can lie on either side of. Added atoms follow the last. A change is an atom's binding energy with the defect, less its own in the clean stack. Places in Å count from the defect's centre, with z across the layers.", "mean_lines_of_the_clean_stack": [{"line": "Al 2p", "layer": "electrode", "inner_atoms": 8, "of_which_a_hole_counts_in_the_mean": 1, "shift_eV": "the zero", "Al 2p binding energy from the Fermi level, eV": {"r²SCAN": 72.07, "LAK": 72.11, "PBEsol": 72.38}, "standard_deviation_of_their_initial_state_shifts_in_PBEsol_eV": 0.1}, {"line": "C 1s", "layer": "electrode", "inner_atoms": 16, "of_which_a_hole_counts_in_the_mean": 1, "shift_eV": "the zero", "C 1s binding energy from the Fermi level, eV": {"r²SCAN": 281.98, "LAK": 282.0, "PBEsol": 282.34}, "standard_deviation_of_their_initial_state_shifts_in_PBEsol_eV": 0.04}, {"line": "O 1s", "layer": "monoclinic HfO₂(001)", "inner_atoms": 40, "of_which_a_hole_counts_in_the_mean": 3, "shift_eV": "the zero", "O 1s binding energy from the Fermi level, eV": {"r²SCAN": 531.75, "LAK": 531.73, "PBEsol": 531.76}, "standard_deviation_of_their_initial_state_shifts_in_PBEsol_eV": 0.21, "part of the line that is screening by the other layers, in the continuum model, eV": -0.27}], "the_same_atoms_in_the_clean_stack": [{"atom": "Al87", "place": "in the electrode's outer plane at interface 1", "bonds_angstrom": {"Ti81": 2.797, "Ti68": 2.852, "Ti59": 2.867, "Ti67": 2.88, "Ti95": 2.911, "Ti69": 3.037, "Ti88": 3.05, "Hf111": 3.359}, "bader_charge": -1.03, "Al 2p shift, eV": {"r²SCAN": 0.13, "LAK": 0.13, "PBEsol": 0.21}, "parts_of_PBEsol's_shift_eV": {"initial_state": 0.38, "final_state": -0.17}, "Al 2p binding energy from the Fermi level, eV": {"r²SCAN": 72.21, "LAK": 72.24, "PBEsol": 72.58}}, {"atom": "C80", "place": "2.1 Å into the electrode from the electrode's outer plane at interface 1", "bonds_angstrom": {"Ti67": 2.022, "Ti79": 2.023, "Ti59": 2.046, "Ti78": 2.054, "Ti55": 2.109, "Ti95": 2.14}, "bader_charge": -2.3, "C 1s shift, eV": {"r²SCAN": -0.03, "LAK": -0.03, "PBEsol": -0.02}, "parts_of_PBEsol's_shift_eV": {"initial_state": -0.02, "final_state": 0.0}, "C 1s binding energy from the Fermi level, eV": {"r²SCAN": 281.96, "LAK": 281.97, "PBEsol": 282.32}}, {"atom": "O105", "place": "2.0 Å into the monoclinic HfO₂(001) from the electrode's outer plane at interface 1", "bonds_angstrom": {"Ti95": 1.96, "Hf115": 2.004, "Hf109": 2.089}, "bond_angles_degrees": [106, 112, 131], "bader_charge": -1.39, "O 1s shift, eV": {"r²SCAN": -0.73, "LAK": -0.79, "PBEsol": -0.66}, "parts_of_PBEsol's_shift_eV": {"initial_state": -0.22, "final_state": -0.44}, "O 1s binding energy from the Fermi level, eV": {"r²SCAN": 531.02, "LAK": 530.94, "PBEsol": 531.1}, "its_gain_of_electrons_with_the_hole_in_r²SCAN": -0.01}], "with_the_defect": [{"place": "in the electrode's outer plane at interface 1", "new_bonds_angstrom": {"C80–Si277": 1.99, "Al87–O105": 1.86, "Al93–Si277": 2.73, "Al94–Si277": 2.72, "O105–Hf111": 2.08, "Hf109–Si277": 3.22}, "broken_bonds_angstrom": {"O105–Hf109": 4.33}, "atoms_with_a_hole": [{"atom": "Si277", "which": "added", "place": "in the electrode's outer plane at interface 1", "bonds_angstrom": {"C80": 1.986, "Al94": 2.719, "Al93": 2.73, "Hf109": 3.216}, "bader_charge": -0.55, "Si 2p binding energy from the Fermi level, eV": {"r²SCAN": 99.88, "LAK": 100.03, "PBEsol": 100.05}}, {"atom": "Al87", "which": "2.8 Å from the defect's centre", "place": "in the electrode's outer plane at interface 1", "bonds_angstrom": {"O105": 1.861, "Ti67": 2.73, "Ti59": 2.821, "Ti68": 2.839, "Ti81": 2.998, "Ti69": 3.025, "Ti88": 3.179}, "bader_charge": 0.04, "Al 2p shift, eV": {"r²SCAN": 0.97, "LAK": 0.95, "PBEsol": 0.92}, "parts_of_PBEsol's_shift_eV": {"initial_state": 0.88, "final_state": 0.04}, "Al 2p binding energy from the Fermi level, eV": {"r²SCAN": 73.05, "LAK": 73.06, "PBEsol": 73.3}, "change_eV": {"r²SCAN": 0.84, "LAK": 0.82, "PBEsol": 0.71}, "parts_of_PBEsol's_change_eV": {"initial_state": 0.5, "final_state": 0.21}}, {"atom": "C80", "which": "bonded to the added Si", "place": "2.0 Å into the electrode from the electrode's outer plane at interface 1", "bonds_angstrom": {"Si277": 1.986, "Ti79": 2.014, "Ti67": 2.033, "Ti59": 2.043, "Ti78": 2.048, "Ti55": 2.097}, "bader_charge": -2.43, "C 1s shift, eV": {"r²SCAN": 0.32, "LAK": 0.34, "PBEsol": 0.28}, "parts_of_PBEsol's_shift_eV": {"initial_state": 0.31, "final_state": -0.03}, "C 1s binding energy from the Fermi level, eV": {"r²SCAN": 282.31, "LAK": 282.35, "PBEsol": 282.63}, "change_eV": {"r²SCAN": 0.35, "LAK": 0.37, "PBEsol": 0.31}, "parts_of_PBEsol's_change_eV": {"initial_state": 0.33, "final_state": -0.02}}, {"atom": "O105", "which": "3.1 Å from the defect's centre", "place": "2.0 Å into the monoclinic HfO₂(001) from the electrode's outer plane at interface 1", "bonds_angstrom": {"Al87": 1.861, "Hf115": 2.027, "Hf111": 2.077}, "bond_angles_degrees": [114, 122, 124], "bader_charge": -1.54, "O 1s shift, eV": {"r²SCAN": -0.62, "LAK": -0.69, "PBEsol": -0.53}, "parts_of_PBEsol's_shift_eV": {"initial_state": -0.23, "final_state": -0.3}, "O 1s binding energy from the Fermi level, eV": {"r²SCAN": 531.13, "LAK": 531.04, "PBEsol": 531.23}, "its_gain_of_electrons_with_the_hole_in_r²SCAN": -0.01, "change_eV": {"r²SCAN": 0.11, "LAK": 0.1, "PBEsol": 0.13}, "parts_of_PBEsol's_change_eV": {"initial_state": -0.01, "final_state": 0.14}}], "near_atoms_angstrom": {"Si277": [0.0, 0.0, 0.0], "C80": [-0.16, 0.03, -1.98], "Ti79": [1.22, -1.44, -1.93], "Al94": [2.71, 0.19, -0.18], "Al93": [-0.18, 2.72, 0.08], "Ti59": [-1.62, -1.37, -1.75], "Al87": [-2.82, 0.22, 0.25], "Ti78": [1.25, 1.52, -2.07], "Ti67": [-1.6, 1.46, -1.86], "Al96": [-0.25, -2.87, 0.05], "O105": [-2.33, 0.36, 2.03], "Hf109": [1.94, -0.11, 2.56], "O100": [-1.15, -2.75, 1.7], "Hf115": [-1.42, -1.16, 3.01], "Ti90": [2.84, -2.55, 0.21], "Ti86": [2.58, 2.87, 0.09], "O103": [2.68, -1.92, 2.2]}, "PBEsol's initial-state changes of the near atoms' lines, with no hole, eV": {"C80 1s": 0.33, "Ti79 2p": -0.05, "Al94 2p": 0.07, "Al93 2p": 0.4, "Ti59 2p": -0.09, "Al87 2p": 0.5, "Ti78 2p": 0.04, "Ti67 2p": 0.08, "Al96 2p": 0.19, "O105 1s": -0.01, "Hf109 4f": 0.08, "O100 1s": 0.21, "Hf115 4f": 0.09, "Ti90 2p": -0.06, "Ti86 2p": -0.02, "O103 1s": 0.04}}], "agreement_of_the_functionals_on_the_changes": {"margin": 0.1, "all methods": {"on_each_atom's_sign": {"agree": 2, "disagree": 0, "too_close_to_tell": 1}, "on_each_pair's_order": {"agree": 3, "disagree": 0}}, "LAK against r²SCAN": {"on_each_atom's_sign": {"agree": 2, "disagree": 0, "too_close_to_tell": 1}, "on_each_pair's_order": {"agree": 3, "disagree": 0}, "mean_difference": -0.00333, "mean_absolute_difference_as_percent_of_the_mean_size": 3.8, "mean_absolute_difference_in_changes_between_atoms_as_percent_of_their_mean_size": 5.5}, "PBEsol against r²SCAN": {"on_each_atom's_sign": {"agree": 3, "disagree": 0}, "on_each_pair's_order": {"agree": 3, "disagree": 0}, "mean_difference": -0.05, "mean_absolute_difference_as_percent_of_the_mean_size": 14.6, "mean_absolute_difference_in_changes_between_atoms_as_percent_of_their_mean_size": 20.5}}, "median minutes for one hole on 32 CPUs, with each functional starting from the last one's orbitals": {"PBEsol": 27.6, "r²SCAN": 12.5, "LAK": 17.3}, "run_times": ["single points of the ground state in VASP, in PBEsol, then r²SCAN, then LAK, 2 runs (276 atoms): 3,228 to 4,278 s each on 32 vCPUs (Intel Xeon).", "single points with a core hole in VASP, in PBEsol, then r²SCAN, then LAK, 12 runs (276 atoms): 2,118 to 6,055 s each on 32 vCPUs (AMD EPYC)."]}